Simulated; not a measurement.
{"material": "amorphous Al₂O₃ on InGaAs₂", "family": "amorphous oxides melted in DFT on cubic channels", "design": {"channel": "InGaAs2", "host": "Al", "guest": null, "share": 0.1, "nitrogen": 0}, "what": "band alignment of amorphous Al₂O₃ and InGaAs₂(001), as the mean of 4 stacks", "method": "A stack is periodic, with two abrupt interfaces on InGaAs₂(001), and has no native oxide, interlayer or hydrogen. No fixed charge is added. Both of the channel's faces end in Ga and In. The insulator has just enough extra anions to take the electrons of the faces' cut bonds. The channel is an unstrained, ordered cell of eight atoms, and not a random alloy. The insulator was first melted and quenched between the faces by the learned potential PET-MAD. It was melted again by Langevin dynamics in r²SCAN (420 eV, Γ point, steps of 3 fs, every mass set to 25 u), for 3.6 ps at 4500 K, and cooled over 8.1 ps. The channel was held as the potential had left it, and its outer three planes were freed below 1100 K. Then r²SCAN relaxed it for up to about eight steps at one k-point, with the channel's inner planes held, and lined up the two sides by the potentials at their atoms. The insulator's edges are medians over 6 cells of the glass alone, which PET-MAD quenched and r²SCAN relaxed. They are from PBE0 with 1/ε∞ of exact exchange, in one snapshot of PET-MAD's zero-point and 300 K vibrations. The channel's edges are HSE06's at r²SCAN's lattice, with the valence edge raised as spin–orbit coupling raises r²SCAN's. The code is our DFT code, but for the channel's lattice and spin–orbit shift and the glass's ε∞, which are VASP's. VASP is version 6.6.1, in our patched build r9 for the channel, and our patched build r10 for the permittivity. Stacks and cells of the glass are tested by their structures, with limits of our own, and those that fail are left out of the means. A stack fails if an atom of its insulator ended over 2 Å inside the channel, if no chain of bonds leads through its insulator, if it holds a molecule of N₂, or if it partly crystallised. A cell of the glass fails for either of the last two reasons, and also counts as partly crystallised if neighbouring cations' bond-order vectors q₆ overlap by over 0.5 on average. One with a bond between two anions is also run in r²SCAN on 2×2×2 k-points, and fails unless it has a gap of at least 0.5 eV there. Any that fail several tests are counted under only one. The method's own check against measurements was made without these tests. PET-MAD gives forces in two ways, as the gradient of its energy and by a quicker direct prediction, which needn't agree with it. The glass alone was quenched with the gradient. The stacks, and the glasses in the method's own check against measurements, were quenched with the direct forces. On average, the middles of the stacks' films are 95% as dense as the glass. The optical permittivity is from r²SCAN in VASP.", "check_against_measurements": {"summary": "This method failed its check, on eight pairs whose measured values were already known, all by internal photoemission in one group. The insulator's conduction edge over the channel's valence edge was 0.46 eV off about its mean miss (root mean square), where 0.35 was asked. The same stacks gave about 0.6 without the DFT melt, and one value for every pair would give 0.22. The edge lay 0.4 eV too low on silicon, on average, with ZrO₂'s 0.9 eV too low, and 0.4 eV too high on Ge and GaAs. Barriers for holes weren't scored. The channel's gap, which the barrier for electrons subtracts, is unchecked, as are the density, the permittivity and the bonds.", "properties": {}}, "caveats": ["The channel's faces keep much of the shape that the potential gave them. In trials, about three quarters of silicon's bonds to the insulator outlasted the DFT melt, and a third of Ge's and GaAs's. A silica-rich glass may melt only in part, as half or more of a silica layer's bonds outlasted it too.", "A stack has a gap if r²SCAN gives it over 0.3 eV at its one k-point. The others are averaged in, and the mean is unsound if they are the majority.", "By our own rule, a cell is partly crystallised if its cations' strongest Bragg peak is over half a perfect crystal's. Glassy ones have 0.15 to 0.4 of it, and some lie between.", "The hybrid's gaps of these glasses can miss those of real films by about 2 eV either way. Silica's is 9.9 eV against a measured 8.9 (Afanas'ev and Stesmans, 2000)."], "against_photoemission": "In this design's mean, the insulator's conduction edge over the channel's valence edge is within 0.1 eV of one group's measured value, and the barrier for holes is 1.00 eV above what follows from that group's gap of the insulator. Without the DFT melt, the insulator's conduction edge over the channel's valence edge is within 0.1 eV of one group's measured value, and the barrier for holes is 0.92 eV above what follows from that group's gap of the insulator.", "percent_of_stacks_with_a_gap": 100.0, "channel_gap_ev": 0.52, "values": {"electron_barrier_ev": 2.895, "hole_barrier_ev": 3.602, "insulator_gap_ev": 7.017, "density_g_cm3": 3.015, "optical_permittivity": 2.713}, "standard_errors_of_sampling": {"electron_barrier_ev": 0.212, "hole_barrier_ev": 0.226, "insulator_gap_ev": 0.082, "density_g_cm3": 0.067, "optical_permittivity": 0.039}, "standard_deviation_between_stacks_ev": 0.423, "with_the_glass_edges_from": {"r2scan": {"electron_barrier_ev": 2.101, "hole_barrier_ev": 1.702}, "hse06": {"electron_barrier_ev": 2.312, "hole_barrier_ev": 2.558}, "dielectric_dependent_pbe0_at_rest": {"electron_barrier_ev": 3.042, "hole_barrier_ev": 3.792}}, "tests_of_the_structures": {"stacks": {"calculated": 4, "passed": 4}, "cells_of_the_glass": {"calculated": 6, "passed": 6}}, "without_the_dft_melt": {"electron_barrier_ev": 2.976, "hole_barrier_ev": 3.521}, "definitions": "The barrier for holes is the channel's valence edge less the insulator's, and that for electrons is the insulator's conduction edge less the channel's. By our own rule, the glass's valence edge passes over one filled level for every 20 anions, which in oxides usually puts it 0.2 to 0.7 eV under the highest, and with nitrogen can put it further. Its conduction edge passes over up to as many empty levels that are spread over fewer than ten atoms.", "run_times": ["r²SCAN and HSE06 on the channel's crystal in our DFT code (8 atoms): 279 s on 16 vCPUs (AMD EPYC).", "melt and quench of the insulator on the channel with PET-MAD, 4 runs (270 atoms): 968 to 1,706 s each on 16 vCPUs (AMD EPYC, Intel Xeon).", "r²SCAN dynamics of the stack in our DFT code, 156 runs (270 atoms): 888 to 6,312 s each on 16 vCPUs (AMD EPYC, Intel Xeon).", "r²SCAN relaxation of the stack in our DFT code, 8 runs (270 atoms): 212 to 623 s each on 16 vCPUs (AMD EPYC, Intel Xeon).", "melt, quench and vibrations of the glass with PET-MAD, on its energy's gradient, 6 runs (125 atoms): 4,815 to 4,886 s each on 4 vCPUs (AMD EPYC).", "r²SCAN relaxation of the glass in our DFT code, 6 runs (125 atoms): 53 to 286 s each on 16 vCPUs (AMD EPYC).", "levels of the glass in our DFT code, once with HSE06 and twice with dielectric-dependent PBE0, 6 runs (125 atoms): 140 to 307 s each on 16 vCPUs (AMD EPYC, Intel Xeon)."]}